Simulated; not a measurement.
{"formula": "Li2PO2N", "space_group": "Cmc2_1", "property": "spin–orbit splittings at the band edges", "method": {"name": "r²SCAN with spin–orbit coupling", "program": "dft", "known_error": "In our tests on 11 semiconductors with no atom heavier than tellurium, r²SCAN's split-off energies were typically 5% under the measured ones (in Carrier and Wei, arXiv:cond-mat/0403409), while its gaps are usually too narrow, and its spin splittings have had only one test against measurement (Sakano et al., arXiv:1205.3005)."}, "notes": ["The bands, and so the gap, were made self-consistent with spin–orbit coupling, with no atom moved.", "Coordinates of k are in the reciprocal axes of the conventional cell.", "The remaining notes are on the crystal's structure and ground state.", "The gap in r²SCAN is typically 20 to 30% too narrow, by our tests."], "structure": {"cell": {"a": 9.015, "b": 5.385, "c": 4.701}, "sites": [["Li", "8b", 0.1663, 0.1585, 0], ["P", "4a", 0, 0.3448, 0.4982], ["O", "8b", 0.1397, 0.1932, 0.4161], ["N", "4a", 0, 0.385, 0.8425]], "relaxed_in": "r²SCAN", "starting_structure": "a calculated one from the Materials Project"}, "values": {"r²SCAN_gap_without_the_coupling_eV": 6.53, "r²SCAN_gap_with_the_coupling_eV": 6.53, "valence_top_at": "near k = (0, 0, 0.3)", "conduction_bottom_at": "Γ", "valence_spin_splitting_meV": 0, "conduction_spin_splitting_meV": 0, "conduction_spin_splitting_coefficient_α_eV_Å": "under 0.05"}, "ground_state": {"method": "r²SCAN", "program": "dft", "energy_above_hull_meV_per_atom": 0, "magnetic_order": "none"}, "notes_on_the_results": {"notes": ["Without the coupling, neither edge is a threefold level that lies clear of the other bands, so no split-off energy is given.", "Spins at the valence edge: the band's two branches lie within 1 meV of each other. The edge is a valley away from the k-points at which time reversal makes them meet, so it has no Rashba coefficient.", "Spins at the conduction edge: the band's two branches lie within 1 meV of each other. Near Γ they have no splitting that is linear in k, or one with a coefficient under 0.05 eV Å."]}, "run_times": {"this_property": ["r²SCAN+SOC single point with band energies (12 atoms, 96 k-points, with a search for the band edges): 33 s on 16 vCPUs (AMD EPYC)."]}}